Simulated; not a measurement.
{"material": "amorphous SiO₂/largely crystalline HfO₂ with an oxide layer of 50% Po and 50% Th", "family": "dipole layers between amorphous silica and largely crystalline hafnia", "design": {"dopant": "Th", "codopant": "Po", "share": 50}, "added_cations_1e14_per_cm2": {"Po": 3.63, "Th": 3.63}, "method": "Learned potentials made this structure. NEP89 quenched the two films, and PET-MAD relaxed them, and then, with every mass set to 25 u, melted the middle of the stack at 5000 K, held it at 3200 K for 4.5 ps, cooled it to 1400 K in 9 ps and then to 100 K, and relaxed it. r²SCAN at 500 eV (PAW, Γ point, dipole correction) then relaxed it for up to 12 steps, towards 0.12 eV/Å. Atoms tagged 0 stayed where the potentials put them, and those tagged 2 moved as one body. The undoped stacks' and crystalline oxides' values were calculated beforehand in the DFT code, with the same PAW files. A threshold shift is the vacuum step of a blank, which is the same stack with a layer of HfO₂, less this stack's.", "check_against_measurements": "This method missed its check: for six elements, differences between mean shifts were 0.32 V off, where 0.25 was allowed and predicting no change gives 0.44. That supports a large change's direction, and not its size. The other quantities are unchecked. No measured shift was compared for Po. No measured shift was compared for Th.", "limits": "There is no silicon channel, gate metal or fixed charge, and the layer was put at the interface by hand. The potentials have no explicit long-range electrostatics. PET-MAD's energies favour large dipoles more than r²SCAN's do, so it probably exaggerates differences between layers. The slab's free faces can set its gap. The melt's height is fixed by an assumed volume for each oxide, which the added thickness mostly repeats.", "note": "This is one small glass. Its step scatters from glass to glass by 0.6 to 1.2 V, depending on the layer, so only the mean of many is a prediction. A state's shares are as the DFT code divides it among the atoms, and another division would give other shares.", "zero_of_the_shifts": "The blank only adds HfO₂ to HfO₂, which should shift nothing, yet its vacuum step lies 0.26 ± 0.05 V from that of the stack with no layer, for an unknown cause. So the zero of these shifts is unsure by about that much, and those from the blank were mostly more negative than the measured ones.", "threshold_shift_of_all_cells_V": {"mean": -0.834, "standard_error": 0.07, "cells": 127, "mean_from_the_stack_with_no_layer": -0.569}, "r2SCAN": {"vacuum_step_hafnia_less_silica_eV": -1.419, "slab_gap_eV": 2.973, "highest_filled_state_shares": {"Si": 0.0, "O": 0.95, "Hf": 0.04, "Po": 0.01, "Th": 0.0}, "lowest_empty_state_shares": {"Si": 0.03, "O": 0.46, "Hf": 0.01, "Po": 0.49, "Th": 0.01}, "threshold_shift_V": -0.885, "largest_force_left_eV_per_angstrom": 0.091, "dopants": {"Po": {"effective_coordination_number": 3.64, "oxygen_bond_angstrom": 2.098, "share_of_its_oxygens_on_Si": 0.62, "share_of_its_oxygens_on_Hf": 0.38}, "Th": {"effective_coordination_number": 5.83, "oxygen_bond_angstrom": 2.338, "share_of_its_oxygens_on_Si": 0.58, "share_of_its_oxygens_on_Hf": 0.46}}, "Si_O_Si_bridges": 37, "oxygens_on_one_Si": 22, "O_O_bonds": 0}, "structure_from_the_learned_potentials": {"cell_angstrom": [10.5, 10.5, 30.0], "elements": "Si O Si Si Si O O Si O O Si O O O O O Si O Si O O O O Si O Si Si O O O O Si O O O Si Si Si O O O Si Si Si Si O Si O O O O O O Si O O Si O O O O O O O O O Si O O Si O O Hf Hf O O O O Hf O Hf O O O O O O O Hf O O O O Hf Hf O O O Hf Hf O O Hf Hf O O O Hf O O O O O O O Hf Hf O Hf O O O O O O O O Hf O Hf O Hf Hf O O Hf O Hf O Hf O Hf Hf O O Po O O O O O O O O O O Th O Po O O Th Th O Po Po Th O", "tags": "000101000001100001110101011000110100001110110110101011000011010011101011212221211122111211212222122122212211221122212211112211121211211221221111111111111111111111111111", "positions_angstrom": [[4.517, 4.554, 6.344], [3.075, 4.313, 7.038], [4.161, 9.939, 6.362], [9.906, 0.959, 16.919], [8.043, 7.101, 6.427], [4.276, 0.517, 10.359], [4.951, 3.144, 5.688], [3.866, 0.668, 8.842], [1.1, 3.578, 8.704], [8.564, 9.489, 8.793], [5.426, 1.963, 6.705], [10.142, 9.228, 11.039], [7.627, 10.129, 11.207], [9.339, 2.092, 8.433], [1.422, 2.11, 6.597], [8.844, 5.83, 5.831], [1.598, 0.598, 7.178], [5.8, 8.278, 11.704], [4.442, 1.28, 11.774], [8.051, 7.62, 10.605], [9.036, 8.365, 6.489], [3.882, 4.326, 13.791], [6.899, 2.22, 7.27], [9.706, 3.717, 12.2], [2.257, 0.732, 8.656], [6.624, 6.99, 11.07], [8.68, 9.12, 10.389], [7.51, 6.721, 7.925], [4.508, 1.939, 8.059], [8.569, 0.456, 6.536], [2.764, 4.423, 16.285], [2.579, 4.205, 14.684], [5.689, 4.797, 7.451], [10.174, 5.252, 12.546], [2.621, 10.382, 6.142], [6.006, 6.187, 8.224], [9.541, 4.578, 6.546], [8.461, 1.982, 7.051], [6.718, 5.888, 12.214], [5.837, 6.266, 9.826], [1.943, 2.649, 14.525], [9.264, 9.726, 7.326], [5.998, 6.049, 16.789], [0.106, 6.098, 13.844], [1.624, 3.633, 7.152], [1.524, 5.427, 14.302], [1.595, 1.762, 13.158], [5.227, 0.574, 5.89], [6.401, 2.422, 14.878], [0.638, 4.596, 6.287], [3.492, 0.401, 14.87], [5.017, 7.252, 7.503], [2.918, 1.572, 12.263], [6.511, 9.635, 12.273], [9.304, 4.631, 8.18], [4.519, 5.859, 5.353], [5.155, 7.275, 5.876], [0.322, 10.137, 7.37], [0.41, 2.652, 12.526], [5.274, 0.15, 12.642], [6.736, 7.377, 5.492], [9.563, 6.06, 15.078], [4.384, 8.617, 5.455], [4.37, 9.854, 8.001], [2.934, 8.409, 13.675], [9.594, 3.627, 10.59], [5.916, 1.734, 16.309], [8.979, 3.137, 6.03], [0.405, 8.002, 17.213], [10.008, 3.449, 9.065], [5.281, 2.617, 11.679], [0.969, 0.23, 13.317], [3.743, 2.952, 23.126], [2.224, 6.578, 20.512], [8.986, 1.541, 22.641], [3.745, 1.579, 24.601], [1.996, 4.07, 22.824], [3.683, 0.2, 20.718], [0.244, 2.955, 23.122], [7.293, 2.687, 21.014], [5.508, 1.343, 20.492], [0.242, 7.681, 20.85], [5.491, 1.541, 22.64], [3.741, 6.839, 24.572], [2.201, 2.668, 18.8], [0.239, 7.725, 13.482], [7.353, 0.223, 20.198], [1.998, 9.326, 22.812], [5.526, 6.806, 20.472], [7.071, 5.501, 20.426], [7.243, 4.4, 24.645], [4.047, 5.409, 20.736], [3.74, 4.397, 24.647], [0.246, 8.21, 23.093], [5.491, 5.548, 24.21], [8.992, 4.067, 22.83], [6.169, 0.115, 16.302], [3.749, 9.636, 24.631], [8.996, 0.285, 24.218], [0.326, 9.064, 19.086], [5.491, 4.067, 22.834], [0.245, 4.4, 24.639], [7.246, 8.206, 23.097], [3.727, 4.027, 19.294], [0.242, 6.839, 24.564], [5.489, 6.794, 22.618], [3.624, 2.716, 20.978], [8.822, 6.748, 20.561], [5.5, 9.324, 22.815], [1.995, 6.799, 22.614], [9.409, 0.095, 18.223], [8.565, 8.725, 16.101], [7.24, 1.582, 24.602], [0.247, 9.637, 24.631], [0.245, 1.581, 24.592], [9.029, 1.31, 20.536], [3.747, 8.207, 23.094], [7.24, 6.84, 24.573], [7.325, 3.921, 19.189], [1.607, 4.789, 20.038], [5.703, 5.143, 18.13], [0.152, 0.028, 20.595], [8.987, 6.796, 22.615], [7.25, 9.636, 24.636], [3.564, 9.423, 17.062], [8.963, 2.651, 19.079], [2.068, 8.06, 19.134], [1.995, 5.548, 24.203], [0.128, 2.382, 17.166], [7.24, 2.953, 23.128], [0.299, 2.62, 20.891], [9.298, 6.819, 16.974], [8.993, 5.547, 24.205], [0.446, 0.062, 16.029], [7.197, 7.978, 21.009], [5.498, 0.285, 24.219], [1.999, 1.543, 22.639], [0.222, 3.818, 18.898], [8.996, 9.324, 22.813], [1.999, 0.285, 24.216], [7.059, 2.568, 17.257], [1.97, 1.357, 20.472], [3.731, 9.347, 19.159], [3.803, 7.99, 20.971], [5.48, 2.966, 19.315], [2.221, 6.455, 16.86], [5.262, 0.218, 18.806], [1.907, 0.065, 18.77], [3.209, 5.954, 18.518], [4.47, 2.199, 16.798], [0.5, 5.45, 17.517], [4.787, 6.873, 16.089], [7.146, 9.371, 13.763], [8.708, 1.065, 15.757], [6.607, 5.043, 15.537], [8.534, 4.781, 17.509], [6.015, 4.061, 13.167], [5.384, 8.095, 18.916], [9.145, 9.838, 14.594], [7.2, 7.092, 17.177], [9.439, 5.056, 19.84], [4.586, 9.112, 15.064], [2.522, 1.156, 16.669], [8.984, 7.944, 18.899], [1.496, 8.944, 12.338], [8.172, 3.616, 15.811], [7.098, 9.45, 18.206], [8.349, 3.429, 13.007]]}, "structure_after_r2SCAN": {"cell_angstrom": [10.5, 10.5, 30.0], "elements": "Si O Si Si Si O O Si O O Si O O O O O Si O Si O O O O Si O Si Si O O O O Si O O O Si Si Si O O O Si Si Si Si O Si O O O O O O Si O O Si O O O O O O O O O Si O O Si O O Hf Hf O O O O Hf O Hf O O O O O O O Hf O O O O Hf Hf O O O Hf Hf O O Hf Hf O O O Hf O O O O O O O Hf Hf O Hf O O O O O O O O Hf O Hf O Hf Hf O O Hf O Hf O Hf O Hf Hf O O Po O O O O O O O O O O Th O Po O O Th Th O Po Po Th O", "tags": "000101000001100001110101011000110100001110110110101011000011010011101011212221211122111211212222122122212211221122212211112211121211211221221111111111111111111111111111", "positions_angstrom": [[4.517, 4.554, 6.344], [3.075, 4.313, 7.038], [4.161, 9.939, 6.362], [10.059, 0.771, 16.873], [8.043, 7.101, 6.427], [4.31, 0.468, 10.343], [4.951, 3.144, 5.688], [3.866, 0.668, 8.842], [1.1, 3.578, 8.704], [8.564, 9.489, 8.793], [5.426, 1.963, 6.705], [10.212, 9.149, 11.003], [7.709, 10.064, 11.225], [9.339, 2.092, 8.433], [1.422, 2.11, 6.597], [8.844, 5.83, 5.831], [1.598, 0.598, 7.178], [5.884, 8.192, 11.733], [4.517, 1.201, 11.765], [8.108, 7.563, 10.577], [9.036, 8.365, 6.489], [3.954, 4.194, 13.732], [6.899, 2.22, 7.27], [9.788, 3.648, 12.192], [2.257, 0.732, 8.656], [6.697, 6.919, 11.062], [8.741, 9.066, 10.372], [7.51, 6.721, 7.925], [4.508, 1.939, 8.059], [8.569, 0.456, 6.536], [2.88, 4.296, 16.23], [2.657, 4.093, 14.643], [5.689, 4.797, 7.451], [10.286, 5.173, 12.51], [2.621, 10.382, 6.142], [6.006, 6.187, 8.224], [9.541, 4.578, 6.546], [8.461, 1.982, 7.051], [6.826, 5.788, 12.174], [5.847, 6.253, 9.825], [1.985, 2.551, 14.489], [9.264, 9.726, 7.326], [6.122, 5.871, 16.725], [0.21, 6.012, 13.815], [1.624, 3.633, 7.152], [1.631, 5.349, 14.279], [1.653, 1.668, 13.119], [5.227, 0.574, 5.89], [6.52, 2.276, 14.835], [0.638, 4.596, 6.287], [3.614, 0.268, 14.843], [5.017, 7.252, 7.503], [2.994, 1.488, 12.251], [6.59, 9.559, 12.271], [9.304, 4.631, 8.18], [4.519, 5.859, 5.353], [5.155, 7.275, 5.876], [0.322, 10.137, 7.37], [0.488, 2.564, 12.456], [5.344, 0.061, 12.616], [6.736, 7.377, 5.492], [9.662, 5.913, 15.042], [4.384, 8.617, 5.455], [4.37, 9.854, 8.001], [3.032, 8.315, 13.572], [9.594, 3.587, 10.591], [6.052, 1.587, 16.272], [8.979, 3.137, 6.03], [0.553, 7.787, 17.175], [10.008, 3.449, 9.065], [5.383, 2.522, 11.678], [1.034, 0.136, 13.268], [3.92, 2.756, 23.083], [2.398, 6.379, 20.466], [9.163, 1.345, 22.597], [3.922, 1.384, 24.557], [2.173, 3.874, 22.78], [3.843, 0.008, 20.696], [0.421, 2.759, 23.078], [7.47, 2.506, 20.968], [5.669, 1.162, 20.461], [0.411, 7.492, 20.793], [5.669, 1.345, 22.597], [3.918, 6.643, 24.528], [2.38, 2.482, 18.742], [0.327, 7.637, 13.461], [7.518, 0.041, 20.16], [2.175, 9.13, 22.769], [5.69, 6.629, 20.448], [7.23, 5.34, 20.31], [7.421, 4.204, 24.601], [4.227, 5.221, 20.684], [3.917, 4.201, 24.603], [0.424, 8.014, 23.049], [5.669, 5.352, 24.167], [9.169, 3.871, 22.786], [6.293, -0.035, 16.267], [3.926, 9.44, 24.587], [9.174, 0.089, 24.175], [0.488, 8.873, 19.048], [5.668, 3.872, 22.791], [0.423, 4.204, 24.596], [7.423, 8.01, 23.053], [3.91, 3.845, 19.23], [0.42, 6.644, 24.521], [5.666, 6.599, 22.575], [3.8, 2.524, 20.925], [8.989, 6.553, 20.521], [5.678, 9.128, 22.772], [2.173, 6.603, 22.571], [9.553, -0.09, 18.174], [8.721, 8.539, 16.053], [7.418, 1.386, 24.558], [0.425, 9.441, 24.587], [0.423, 1.385, 24.548], [9.193, 1.132, 20.501], [3.925, 8.011, 23.05], [7.418, 6.644, 24.529], [7.488, 3.73, 19.121], [1.769, 4.598, 20.004], [5.811, 4.923, 18.027], [0.303, -0.168, 20.554], [9.165, 6.6, 22.572], [7.427, 9.441, 24.592], [3.696, 9.26, 17.017], [9.121, 2.461, 19.028], [2.232, 7.86, 19.067], [2.172, 5.352, 24.16], [0.267, 2.201, 17.121], [7.418, 2.758, 23.084], [0.466, 2.428, 20.835], [9.417, 6.622, 16.953], [9.17, 5.352, 24.162], [0.61, -0.126, 16.008], [7.368, 7.793, 20.957], [5.676, 0.09, 24.176], [2.176, 1.347, 22.595], [0.387, 3.629, 18.862], [9.173, 9.129, 22.77], [2.176, 0.09, 24.173], [7.215, 2.402, 17.201], [2.143, 1.176, 20.438], [3.884, 9.165, 19.134], [3.962, 7.809, 20.921], [5.657, 2.777, 19.282], [2.326, 6.291, 16.867], [5.416, 0.029, 18.78], [2.068, -0.122, 18.754], [3.349, 5.765, 18.481], [4.614, 2.059, 16.781], [0.634, 5.25, 17.467], [4.937, 6.717, 16.007], [7.24, 9.288, 13.757], [8.858, 0.896, 15.71], [6.759, 4.873, 15.471], [8.654, 4.596, 17.435], [6.104, 3.966, 13.168], [5.53, 7.908, 18.878], [9.226, 9.672, 14.563], [7.327, 6.899, 17.142], [9.596, 4.868, 19.779], [4.688, 8.965, 15.042], [2.656, 0.996, 16.652], [9.135, 7.757, 18.854], [1.58, 8.854, 12.303], [8.293, 3.447, 15.756], [7.248, 9.259, 18.208], [8.464, 3.359, 13.058]]}, "run_times": ["melt and quench of 2 cells with the learned potential PET-MAD, 64 runs (168 atoms): 4,283 to 6,099 s each on 4 vCPUs (AMD EPYC).", "r²SCAN relaxation, 128 runs (168 atoms): 510 to 3,477 s each on 16 vCPUs (AMD EPYC, Intel Xeon).", "HSE06 single point, 4 runs (168 atoms): 760 to 1,526 s each on 16 vCPUs (AMD EPYC, Intel Xeon)."]}